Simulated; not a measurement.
{"formula": "NdPO4", "space_group": "P2_1/c", "property": "the elastic constants, and the bulk, shear and Young's moduli, in a hybrid", "method": {"name": "small strains in a hybrid, starting from the crystal as relaxed in r²SCAN0", "program": "dft", "run_in": "r²SCAN0", "as_run": ["The DFT code strained the relaxed crystal in r²SCAN0. Its stresses are corrected for a coarse k-mesh by runs of r²SCAN."], "in_general": "The crystal is strained slightly along each independent direction, in the hybrid that relaxed it and its own magnetic order. Each cell's atoms are relaxed on a coarse k-mesh, and r²SCAN's change of stress on a fine one corrects for that, except in a magnetic or correlated insulator, or where a strain nearly closes r²SCAN's gap. The moduli are Hill's means at 0 K. The DFT code relaxes the crystal and each strained cell's atoms, and gives the stresses. Our own scripts combine them and fit the constants.", "caveats": ["Our PAW files hold the 4f electrons of Nd in the core, as those of a trivalent ion, so its 4f moments and levels are left out unless a method treats that shell by name."]}, "notes": ["The DFT code strained the relaxed crystal in r²SCAN0. Its stresses are corrected for a coarse k-mesh by runs of r²SCAN."], "structure": {"cell": {"a": 6.387, "b": 6.952, "c": 8.114, "beta": 126.23}, "sites": [["Nd", "4e", 0.1829, 0.1574, 0.2822], ["P", "4e", 0.3093, 0.6622, 0.1966], ["O", "4e", 0.1179, 0.6681, 0.6186], ["O", "4e", 0.1917, 0.5053, 0.2502], ["O", "4e", 0.3348, 0.6045, 0.0275], ["O", "4e", 0.4146, 0.2127, 0.1255]], "relaxed_in": "r²SCAN0", "starting_structure": "a measured one from the Crystallography Open Database"}, "values": {"bulk_modulus_in_GPa": 132, "shear_modulus_in_GPa": 66, "Young's_modulus_in_GPa": 169}, "notes_on_the_results": {"notes": ["Elastic constants in GPa (atoms relaxed under strains of about 1%, x along a and y in the plane of a and b): C₁₁ = 284, C₁₂ = 74.9, C₁₃ = 78.7, C₂₂ = 247, C₂₃ = 79.1, C₃₃ = 213, C₄₄ = 60.8, C₅₅ = 55.0, C₆₆ = 57.4, C₁₅ = −0.9, C₂₅ = −19.9, C₃₅ = −16.6, C₄₆ = −15.2.", "A polycrystal, by Hill's mean: bulk modulus 132 GPa, shear modulus 65.7 GPa, Young's modulus 169 GPa, Poisson's ratio 0.29.", "Held at the hybrid's lattice and not its own, and with its atoms relaxed, r²SCAN gives a bulk modulus of 135 GPa and a shear modulus of 65.2 GPa."]}, "run_times": {"this_calculation": ["r²SCAN relaxation in a fixed cell for the elastic constants, 9 runs (24 atoms, 72 k-points): from 33 s to 56 s (both of those: 6 steps) on 16 vCPUs, summing to 6.7 min.", "r²SCAN0 relaxation in a fixed cell for the elastic constants, 8 runs (24 atoms, 12 k-points): from 2.0 min (4 steps) to 6.2 min (5 steps) on 16 vCPUs, summing to 30 min.", "r²SCAN single point for the elastic constants, 12 runs (24 atoms): from 4 s (12 k-points) to 22 s (72 k-points) on 4 vCPUs, summing to 1.8 min.", "r²SCAN single point for the elastic constants, 4 runs (24 atoms, 72 k-points): 7 to 17 s each on 16 vCPUs, summing to 48 s.", "Together these used 10 vCPU-hours."]}}